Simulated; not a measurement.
{"formula": "Ba6Sr2Ni", "space_group": "Fm-3m", "property": "magnetic moments under pressure", "method": {"name": "r²SCAN, from cells of slightly less and more volume with the shape and atoms relaxed, at 0 K", "program": "dft", "known_error": "In our tests of r²SCAN on three strongly magnetic metals, the net moment's fall with pressure was within 12% of the measured one in two of them, but three times too small in YFe₂, and in 29 crystals whose d ln m/d ln V was 1 or more, another meta-GGA found no magnetic order in half, and typically differed by a factor of two in the rest."}, "notes": ["The remaining notes are on the crystal's structure and ground state.", "r²SCAN can give a metal moments that are too large, or that the real one lacks, and can choose the wrong order."], "caution": "Some of these results are doubtful; see the notes after them.", "values": {"log_moment_slope_with_log_volume": null, "hydrostatic_bulk_modulus_GPa": 9.4}, "structure": {"cell": {"a": 12.738}, "sites": [["Ba", "24e", 0.2421, 0, 0], ["Sr", "8c", 0.25, 0.25, 0.25], ["Ni", "4a", 0, 0, 0]], "relaxed_in": "r²SCAN", "starting_structure": "a calculated one from the Alexandria database"}, "ground_state": {"method": "r²SCAN", "program": "dft", "energy_above_hull_meV_per_atom": 34, "magnetic_order": "ferromagnetic", "kind_of_order_is_decided_in_this_method": false}, "notes_on_the_results": {"notes": ["With 2% less and more volume (steps of 0.02 in ln V), and the shape and atoms relaxed, in the same magnetic order, the pressure changes by +0.20 and −0.18 GPa, which is a bulk modulus of 9.4 GPa.", "The integral of the spin density's size, which is 0.23 μB per atom, changes by −5.23% when squeezed and by +15.79% when stretched. Those make no single slope, as where the spin state changes. The squeezed side alone gives a d ln m/d ln V of 2.61 and the stretched side 7.89, and neither counts as a result.", "Its elastic constants didn't settle whether the structure is mechanically stable, and these results are for it with its symmetry kept.", "The remaining notes are on the crystal's structure and ground state.", "The magnetic order is undecided, since no order with opposed spins was tried."]}, "run_times": {"this_property": ["r²SCAN relaxation in a fixed cell, 4 runs (9 atoms, 6×6×6 k-mesh, spin-polarised): from 21 s (1 step) to 89 s (4 steps) on 16 vCPUs (AMD EPYC), summing to 3.1 min."]}}